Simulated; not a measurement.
{"formula": "ICl", "space_group": "P2_1/c", "property": "relaxed structure and ground state", "method": {"name": "rev-vdW-DF2", "program": "VASP 6.6.1", "in_general": "The crystal is relaxed with density functional theory in VASP, a plane-wave PAW code, using rev-vdW-DF2, a nonlocal van der Waals functional, with spin. DFT starts from a learned potential's guess (PET-MAD or PET-OMat) where that lies near the starting structure, and from the starting structure too where the guess goes far. A few collinear magnetic orders are tried wherever a moment survives, and the relaxation keeps the starting symmetry unless such an order lowers it. All this is at 0 K, for perfectly ordered crystals, without zero-point energy, spin–orbit coupling or a Hubbard U. VASP gives the energies, forces and stresses, and our own optimiser moves the atoms and the cell, with the stress corrected for the finite cutoff."}, "structure": {"cell": {"a": 11.766, "b": 4.31, "c": 11.828, "beta": 116.9}, "sites": [["I", "4e", 0.1874, 0.1227, 0.1114], ["I", "4e", 0.2956, 0.6303, 0.8672], ["Cl", "4e", 0.0916, 0.144, 0.3841], ["Cl", "4e", 0.4741, 0.6373, 0.348]], "relaxed_in": "rev-vdW-DF2", "starting_structure": "a measured one from the Crystallography Open Database", "before_relaxation": {"space_group": "P2_1/c", "cell": {"a": 12.357, "b": 4.38, "c": 11.9, "beta": 117.45}, "sites": [["I", "4e", 0.179, 0.134, 0.091], ["I", "4e", 0.297, 0.632, 0.861], ["Cl", "4e", 0.084, 0.152, 0.378], ["Cl", "4e", 0.462, 0.642, 0.342]]}}, "values": {"volume_Å3_per_atom": 33.43, "density_g_per_cm3": 4.03, "formation_energy_eV_per_atom": -0.245, "band_gap_eV": 1.53, "least_direct_gap_eV": 1.62, "magnetic_order": "none"}, "measured": ["Measured at an unlisted temperature: a = 12.357 Å, b = 4.380 Å, c = 11.900 Å and β = 117.45° (Wyckoff, Crystal Structures, volume 1, 1963; COD 9008992). The relaxed volume is 6.4% smaller. In the measured cell, the relaxed fractional coordinates put every atom within 0.23 Å of its measured place. One I atom's nearest Cl in the measured crystal lies at 2.44 Å, and in the relaxed one those two lie 2.60 Å apart. Either the calculation or the measurement may be at fault, since published coordinates are often much less sure than the cell."], "notes_on_the_results": {"notes": ["Relaxed ICl: space group P2_1/c, 16 atoms in the primitive cell, 33.43 Å³ per atom, 4.03 g/cm³", "Neighbours: I1 has 1 Cl at 2.60 Å and 1 I at 2.91 Å (Cl–I–I 179°). I2 has 2 Cl at 2.43 and 2.76 Å and 1 I at 2.91 Å. Cl1 has 2 I at 2.60 and 2.76 Å (105° apart). Cl2 has 1 I at 2.43 Å.", "The strongest bonds, judged by their lengths, form chains, and the shortest contact between those is Cl–Cl at 3.42 Å.", "DFT ends in this structure both from the starting structure and from a learned potential's guess.", "Formation energy: −0.245 eV per atom, from solid I₂ (space group Cmce) and Cl₂ molecules.", "Magnetism: no moments survive from a start with parallel spins.", "Band gap (rev-vdW-DF2): 1.53 eV, indirect, from a point near k = (0, 0, 0.33) to a point near k = (0.44, 0, −0.54). At their nearest, the two edges' k-points lie 0.23 Å⁻¹ apart. The least direct gap is 1.62 eV, at a point near k = (0.32, 0, −0.56). Here k is in the reciprocal axes of the conventional cell."]}, "run_times": {"this_calculation": ["VASP, rev-vdW-DF2 single point, 2 runs (16 atoms, spin-polarised, light settings): 48 s (12 k-points) and 75 s (15 k-points) on 32 vCPUs (AMD EPYC).", "The learned potential PET-OMat, finite-difference Hessian to precondition DFT's relaxation, 4 runs (16 atoms): 10 to 11 s each on 4 vCPUs (AMD EPYC), summing to 43 s.", "VASP, rev-vdW-DF2 relaxation, 4 runs (16 atoms): from 98 s (15 k-points, 3 steps) to 6.5 min (12 k-points, 8 steps) on 32 vCPUs, summing to 15 min.", "VASP, rev-vdW-DF2 single point with band energies (16 atoms, 24 k-points, bands at 117 k-points): 3.7 min on 32 vCPUs (Intel Xeon).", "Together these used 11 vCPU-hours."]}}